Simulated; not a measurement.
{"formula": "Co2TiSi", "space_group": "Fm-3m", "property": "Bader charges", "method": {"name": "r²SCAN, with Bader's analysis of the density", "program": "our DFT code", "known_error": "In our tests on over 100 crystals, our DFT code's and VASP's mean charges of an element differed by 0.01 e in the median, and by about 0.3 e at most, in perchlorates, where our DFT code's match a calculation with all the electrons."}, "notes": ["A Bader charge is not an oxidation state: in a salt it's usually smaller, and in an alloy it also counts how the atoms share the space.", "Our own script averages the atoms' charges, and gives any maximum of the density on a bond between two like atoms of a non-metal or metalloid to those atoms.", "Electrons between the atoms, as in an electride, count as an atom's unless the density has a maximum there.", "The remaining notes are on the crystal's structure and ground state.", "r²SCAN can give a metal moments that are too large, or that the real one lacks, and can choose the wrong order."], "structure": {"cell": {"a": 5.714}, "sites": [["Co", "8c", 0.25, 0.25, 0.25], ["Ti", "4a", 0, 0, 0], ["Si", "4b", 0.5, 0.5, 0.5]], "relaxed_in": "r²SCAN", "starting_structure": "a calculated one from the Materials Project"}, "values": {"mean_charges_e": {"Co": -0.56, "Ti": 1.38, "Si": -0.26}, "mean_basin_volumes_Å3": {"Co": 12.3, "Ti": 8.7, "Si": 13.4}}, "ground_state": {"method": "r²SCAN", "program": "our DFT code", "energy_above_hull_meV_per_atom": 0, "magnetic_order": "ferromagnetic"}, "run_times": {"this_property": ["Our DFT code, r²SCAN single point with Bader charges (4 atoms, 17×17×17 k-mesh, spin-polarised): 24 s on 4 vCPUs (AMD EPYC)."]}}